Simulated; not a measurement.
{"material": "GaN with Y on 16.7% of the cation sites, as a (0001) film at -2% biaxial strain", "series": ["GaN with 8 X on cation sites, in a cell of 48 formula units, as a film at -2% strain: the element X changes", "Wurtzites with 8 Y on cation sites, in a cell of 48 formula units, as a film at -2% strain: the host changes", "GaN with n Y on cation sites, in a cell of 48 formula units, as a film at -2% strain: the number n changes", "GaN with 8 Y on cation sites, in a cell of 48 formula units, as a film: the strain changes"], "method": "Plane-wave PAW DFT in our DFT code, with static nuclei, in a neutral periodic cell of 48 formula units, Ga40Y8N48. Structures were searched with the learned potential PET-MAD, which also proposed the steps, and relaxed on r²SCAN+rVV10's forces at the k-point (¼, ¼, ¼). Values in r²SCAN, PBEsol and LDA are each relaxed again in that functional, on its own lattice, and HSE06's are single points on the r²SCAN+rVV10 structures. Energies, gaps and charges are taken on four k-points that include Γ, after a search for lower electronic states, which also tries spin in the main method, and in the others if the gap is narrow. A gap is between the last filled and the first empty level there, a defect's included. The smooth cutoff is centred at 570 eV, or 510 eV in HSE06. The film is a bulk cell with no surfaces, whose plane is held at this strain from the same composition's stress-free wurtzite phase (positive is tensile). Its height is free. The cations are in one fixed quasi-random arrangement. Coordinations are Hoppe's effective ones, with their weighted bond lengths. The dopants' and vacancies' sites aren't searched again in the reversed state, so it can differ in energy. Uniform reversal is a climbing elastic band on which the columns of atoms along c are held in step. The atoms are otherwise free. A barrier is its top over the starting state. That top wasn't tested for a second unstable direction, so a lower way may lie beside it. The polarisation is half the charge that a reversal moves along c, by Berry phases. Those phases, and the images' and the reversed state's energies, are at (¼, ¼, ¼). The steepest slope is the field along c at which the band's own path would run downhill throughout. Nothing is relaxed in a field, so it only estimates the intrinsic coercive field. Real films switch by nuclei and moving walls, at lower fields. The free path holds no atoms, and its barrier depends on the cell's size. It was searched with PET-MAD, on which its way between the saddles rests. The other methods have only the saddle that is highest in the main one.", "known_errors": ["The checks against measurements give mean differences, for r²SCAN+rVV10 unless another method is named. Our marks were set beforehand. A value's is in brackets, and changes between compositions or stresses have to be within 50% of their size, with 80% going the right way.", "The polarisation, against the remanent one of AlScN, AlBN, AlYN, AlGdN, GaScN and ZnMgO films: 7% off on 15 values (mark 10%); the changes are 37% off; 6 of 6 go the right way. This met our marks.", "The steepest slope of a uniform reversal's energy against its polarisation, in stress-free cells, against alloy films' coercive fields: 4.0 times as large on 9 values (mark 50%). This missed our marks. In clamped AlScN it's 6 times. Films switch by nuclei and moving walls.", "That slope's relative changes, against those of coercive fields: the changes are 39% off; 12 of 14 go the right way. This met our marks.", "Barriers have no measured values. Other dopants weren't checked, nor the effects of vacancies.", "VASP's r²SCAN+rVV10 differs by 1% on 6 barriers (of 228 meV per formula unit on average).", "In undoped crystals, on 24 barriers (of 409 meV per formula unit on average), the differences from the RPA are 3% for r²SCAN+rVV10, 4% for r²SCAN, 8% for PBEsol, 4% for LDA and 2% for HSE06.", "The free path is searched twice, the second time harder, and the lower sound one is kept. ", "Our DFT code warns that the Berry phases' mesh is coarse, but 2×2×4 k-points changed 7 polarisations by 0.2% at most.", "Another quasi-random arrangement of the dopants changed 12 uniform barriers by 4% on average, and 19 meV per formula unit at most."], "starting_state": {"r²SCAN+rVV10": {"a_A": 3.219, "c_A": 5.331, "c_over_a": 1.656, "mean_u": 0.3749, "least_and_most_buckling_of_a_column_A": [0.37, 0.76], "volume_per_cation_site_A3": 23.91, "by_element": {"Ga": {"coordination": 4.0, "bond_A": 1.943, "bader_charge_e": 1.64}, "Y": {"coordination": 4.0, "bond_A": 2.196, "bader_charge_e": 1.99}, "N": {"coordination": 3.8, "bond_A": 1.961, "bader_charge_e": -1.7}}, "mean_stress_in_the_plane_GPa": -7.0}, "gap_eV": {"r²SCAN+rVV10": 2.37, "HSE06": 3.27}}, "uniform_reversal": {"by the layered hexagonal structure": {"motion": "Each buckled layer flattens, and buckles the other way.", "barrier_meV_per_formula_unit": {"r²SCAN+rVV10": 528.7, "r²SCAN": 505.9, "PBEsol": 498.4, "LDA": 527.3, "HSE06": 514.3}, "polarisation_uC_per_cm2": {"r²SCAN+rVV10": 130.3, "r²SCAN": 129.5, "PBEsol": 130.0, "LDA": 132.7}, "steepest_slope_as_a_field_there_and_back_MV_per_cm": {"r²SCAN+rVV10": [46.1, 44.5], "r²SCAN": [46.1, 44.6], "PBEsol": [43.2, 41.6], "LDA": [46.5, 44.7]}, "reversed_state's_energy_meV_per_formula_unit": {"r²SCAN+rVV10": 4.6, "r²SCAN": 4.3, "PBEsol": 3.8, "LDA": 4.3}, "r²SCAN+rVV10": {"anions'_mean_travel_against_the_cations_A": 1.334, "effective_charge_of_an_anion_over_that_travel_e": -2.91, "images": {"charge_switched_uC_per_cm2": [0.0, 0.8, 4.9, 22.3, 50.1, 84.6, 127.2, 167.5, 202.0, 232.9, 253.6, 259.6, 260.6], "energy_meV_per_formula_unit": [0.0, 3.8, 27.7, 136.3, 314.0, 468.9, 529.1, 484.6, 353.9, 167.8, 40.3, 8.8, 4.6], "largest_force_left_eV_per_A": 0.07}}, "top": {"r²SCAN+rVV10": {"a_A": 3.219, "c_A": 5.612, "c_over_a": 1.743, "mean_u": 0.4956, "least_and_most_buckling_of_a_column_A": [0.0, 0.04], "volume_per_cation_site_A3": 25.18, "by_element": {"Ga": {"coordination": 3.1, "bond_A": 1.852, "bader_charge_e": 1.63}, "Y": {"coordination": 4.2, "bond_A": 2.204, "bader_charge_e": 2.01}, "N": {"coordination": 2.9, "bond_A": 1.87, "bader_charge_e": -1.69}}, "mean_stress_in_the_plane_GPa": -15.8}, "gap_eV": {"r²SCAN+rVV10": 1.98, "HSE06": 2.8}}}}, "lowest_free_path_found": {"search": "PET-MAD relaxed 10 paths, towards 1 reversed state. The one that was kept, by its r²SCAN+rVV10 top, began as the route by the layered hexagonal structure, taken by single columns. It has 17 high summits in PET-MAD, of which r²SCAN+rVV10 refined 2.", "barrier_meV_per_formula_unit": {"r²SCAN+rVV10": 97.0, "r²SCAN": 90.7, "PBEsol": 91.3, "LDA": 98.1, "HSE06": 88.0}, "r²SCAN+rVV10": {"barrier_eV_per_cell": 4.66, "barrier_over_the_lowest_uniform_one": 0.18, "columns_at_the_top": {"under a fifth of the way": 10, "on their way": 1, "over four fifths of the way": 13}}, "top": {"r²SCAN+rVV10": {"a_A": 3.219, "c_A": 5.464, "c_over_a": 1.698, "mean_u": 0.5143, "least_and_most_buckling_of_a_column_A": [-0.82, 0.81], "volume_per_cation_site_A3": 24.51, "by_element": {"Ga": {"coordination": 3.9, "bond_A": 1.936, "bader_charge_e": 1.65}, "Y": {"coordination": 4.0, "bond_A": 2.204, "bader_charge_e": 2.0}, "N": {"coordination": 3.7, "bond_A": 1.954, "bader_charge_e": -1.7}}, "mean_stress_in_the_plane_GPa": -6.8}, "gap_eV": {"r²SCAN+rVV10": 2.13, "HSE06": 3.01}}}, "changes": {"from": "GaN with Y on 16.7% of the cation sites, as a (0001) film at 0% biaxial strain", "the barrier to uniform reversal by the layered hexagonal structure, in meV per formula unit": {"r²SCAN+rVV10": 82.0, "r²SCAN": 66.4, "PBEsol": 78.2, "LDA": 85.1, "HSE06": 69.1, "methods_agree_on_the_sign": "yes"}, "the barrier on the lowest free path found, in meV per formula unit": {"r²SCAN+rVV10": 1.7, "r²SCAN": 1.1, "PBEsol": 1.5, "LDA": 1.8, "HSE06": 0.5, "methods_agree_on_the_sign": "too close to tell"}, "the polarisation that reverses by the layered hexagonal structure, in μC/cm²": {"r²SCAN+rVV10": 9.6, "r²SCAN": 9.4, "PBEsol": 9.5, "LDA": 9.9, "methods_agree_on_the_sign": "yes"}}, "r²SCAN+rVV10_structure_at_the_top_by_the_layered_hexagonal_structure": {"cell_A": [[9.656, 0.0, 0.0], [0.0, 11.15, 0.0], [0.0, 0.0, 11.223]], "fractional_positions": {"Ga": "0.0029 0.9977 0.9887; 0.1611 0.2449 0.9760; 0.0007 0.1649 0.2395; 0.1826 0.4127 0.2735; 0.9883 0.0002 0.4556; 0.1611 0.2428 0.4675; 0.9880 0.1731 0.7027; 0.1646 0.4085 0.6661; 0.0058 0.4962 0.9456; 0.1461 0.7566 0.9324; 0.0065 0.6863 0.2316; 0.1656 0.9250 0.2153; 0.9979 0.5015 0.4772; 0.1576 0.7572 0.4722; 0.9928 0.6723 0.6857; 0.1526 0.9286 0.7208; 0.3209 0.0029 0.9697; 0.4916 0.2507 0.9690; 0.3312 0.1709 0.2451; 0.5116 0.3952 0.2297; 0.5128 0.2456 0.4884; 0.3266 0.1587 0.7093; 0.3285 0.4868 0.9628; 0.4933 0.7463 0.9590; 0.4886 0.9243 0.2101; 0.5116 0.7539 0.4826; 0.4991 0.9227 0.7495; 0.8387 0.2543 0.9997; 0.6647 0.1582 0.1935; 0.6781 0.0009 0.4773; 0.8281 0.2501 0.4366; 0.6739 0.1644 0.7530; 0.8422 0.4222 0.7211; 0.6672 0.4984 0.9872; 0.8379 0.7363 0.9806; 0.8335 0.9159 0.2293; 0.6843 0.4961 0.4644; 0.8303 0.7510 0.4486; 0.6857 0.6767 0.7295; 0.8337 0.9177 0.7131", "Y": "0.3397 0.9891 0.4773; 0.5185 0.4125 0.7298; 0.2948 0.6488 0.1720; 0.3544 0.5057 0.4723; 0.3283 0.6702 0.7395; 0.6725 0.9898 0.9730; 0.8648 0.4283 0.2072; 0.6407 0.6691 0.2203", "N": "0.0006 0.0031 0.2276; 0.1627 0.2513 0.2421; 0.9922 0.1656 0.4586; 0.1559 0.4090 0.4683; 0.9868 0.0110 0.7122; 0.1616 0.2444 0.6967; 0.9960 0.1634 0.9793; 0.1644 0.4092 0.9676; 0.0585 0.5308 0.2360; 0.1347 0.7784 0.1567; 0.9988 0.6674 0.4828; 0.1373 0.9148 0.4994; 0.0029 0.5008 0.6821; 0.1379 0.7642 0.7433; 0.9907 0.6568 0.9297; 0.1608 0.9255 0.9326; 0.3278 0.0038 0.2511; 0.4978 0.2363 0.2013; 0.3402 0.1847 0.4601; 0.5421 0.4050 0.5123; 0.3303 0.9934 0.6922; 0.4949 0.2220 0.7500; 0.3268 0.1657 0.9892; 0.4981 0.4180 0.9410; 0.3577 0.4801 0.2614; 0.4613 0.7700 0.1750; 0.3340 0.7011 0.4601; 0.5355 0.9082 0.5196; 0.3266 0.4926 0.6714; 0.5255 0.7546 0.7616; 0.3189 0.6558 0.9515; 0.4715 0.9122 0.9354; 0.6612 0.9916 0.1916; 0.8303 0.2367 0.2207; 0.6702 0.1616 0.4608; 0.8431 0.4171 0.4295; 0.6758 0.9990 0.7552; 0.8244 0.2592 0.7109; 0.6680 0.1839 0.9807; 0.8458 0.4205 0.9952; 0.6552 0.4826 0.1759; 0.8388 0.7492 0.2588; 0.6608 0.6579 0.4452; 0.8278 0.9185 0.4253; 0.7031 0.5199 0.7702; 0.8299 0.7606 0.6652; 0.6637 0.6701 0.0004; 0.8591 0.8947 0.0124"}}, "run_times": ["one route's r²SCAN+rVV10 relaxations and elastic bands in our DFT code, with starts and steps from PET-MAD (96 atoms): 1,117 s on 8 vCPUs (AMD EPYC).", "a search for paths with PET-MAD, and its r²SCAN+rVV10 saddles in our DFT code, 2 runs (96 atoms): 3,216 to 8,392 s each on 16 vCPUs (Intel Xeon).", "r²SCAN+rVV10 single points in our DFT code, with a search for lower electronic states and Bader charges (96 atoms): 889 s on 8 vCPUs (Intel Xeon).", "the phases, bands and saddle relaxed again in r²SCAN, in our DFT code, with steps from PET-MAD (96 atoms): 1,528 s on 8 vCPUs (Intel Xeon).", "r²SCAN single points in our DFT code, with a search for lower electronic states (96 atoms): 342 s on 8 vCPUs (AMD EPYC).", "the phases, bands and saddle relaxed again in PBEsol, in our DFT code, with steps from PET-MAD (96 atoms): 523 s on 8 vCPUs (AMD EPYC).", "PBEsol single points in our DFT code, with a search for lower electronic states (96 atoms): 56 s on 8 vCPUs (AMD EPYC).", "the phases, bands and saddle relaxed again in LDA, in our DFT code, with steps from PET-MAD (96 atoms): 591 s on 8 vCPUs (Intel Xeon).", "LDA single points in our DFT code, with a search for lower electronic states (96 atoms): 85 s on 8 vCPUs (Intel Xeon).", "HSE06 single points in our DFT code, with a search for lower electronic states (96 atoms): 32 s on one H100.", "r²SCAN+rVV10 single points in our DFT code, with a search for lower electronic states and Berry phases (96 atoms): 729 s on 8 vCPUs (Intel Xeon).", "r²SCAN single points in our DFT code, with a search for lower electronic states and Berry phases (96 atoms): 601 s on 8 vCPUs (Intel Xeon).", "PBEsol single points in our DFT code, with a search for lower electronic states and Berry phases (96 atoms): 223 s on 8 vCPUs (Intel Xeon).", "LDA single points in our DFT code, with a search for lower electronic states and Berry phases (96 atoms): 345 s on 8 vCPUs (Intel Xeon)."]}